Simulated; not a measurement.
{"formula": "YAu8In2", "space_group": "C2/m", "property": "plasma frequency and Fermi velocity", "method": {"name": "r²SCAN", "program": "The DFT code and BoltzTraP2 26.3.1", "known_error": "In our tests on 28 metals, its plasma frequencies missed the measured ones by 13% in the median and were mostly too high, most of all in the magnets Fe and FeSn, at 1.7 and 2.6 times the measured."}, "notes": ["BoltzTraP2 interpolated the bands from 2046 irreducible k-points. The sums over the Fermi surface are at 300 K, without spin–orbit coupling. The plasma frequency is Drude's, unscreened. All electrons are taken to have one mean free path λ, which isn't calculated. Correlations that make electrons heavier are left out."], "values": {"plasma_frequency_eV": 5.23, "rms_fermi_velocity_1e5_m_per_s": 8.21, "resistivity_times_mean_free_path_1e-16_ohm_m2": 15.6, "lowest_plasma_frequency_eV": 4.35, "highest_plasma_frequency_eV": 5.96, "resistivity_times_mean_free_path_along_best_axis_1e-16_ohm_m2": 12.5, "resistivity_times_mean_free_path_along_worst_axis_1e-16_ohm_m2": 21.1}, "structure": {"cell": {"a": 13.606, "b": 4.721, "c": 8.068, "beta": 123.94}, "sites": [["Y", "2a", 0, 0, 0], ["Au", "4i", 0.0754, 0, 0.7174], ["Au", "4i", 0.1813, 0, 0.4708], ["Au", "4i", 0.3288, 0, 0.9324], ["Au", "4i", 0.4503, 0, 0.7137], ["In", "4i", 0.3105, 0, 0.2794]], "relaxed_in": "r²SCAN", "starting_structure": "a calculated one from the Alexandria database"}, "ground_state": {"method": "r²SCAN", "program": "dft", "energy_above_hull_meV_per_atom": 39, "magnetic_order": "none"}, "notes_on_the_results": {"notes": ["The plasma frequency is 5.96 eV along b, 5.26 at 18° from a and 4.35 at 18° from the normal to the ab plane, with a root mean square of 5.23. On their own k-mesh, these sums have 0.30 states per eV and atom at the Fermi level.", "The resistivity times λ is 12.5 × 10⁻¹⁶ Ω m² along b, 15.4 at 16° from a and 21.1 at 16° from the normal to the ab plane, with a harmonic mean of 15.6."]}, "run_times": {"this_property": ["r²SCAN single point with band energies, 9 runs (11 atoms, 225 k-points): from 7 s (bands at 94 k-points) to 72 s (bands at 320 k-points) on 16 vCPUs, summing to 5.4 min.", "BoltzTraP2, band interpolation and Boltzmann transport, 4 runs (11 atoms, 6 bands): from 7 s (94 irreducible k-points) to 27 s (2,046 irreducible k-points) on 4 vCPUs (AMD EPYC), summing to 53 s.", "Together these used 90 vCPU-minutes."]}}